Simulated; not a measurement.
{"formula": "MgNbVO6", "space_group": "P4_2nm", "property": "elastic stiffness", "method": {"name": "r²SCAN, from the stresses under small strains with the atoms relaxed, at 0 K", "program": "dft", "known_error": "In our tests of r²SCAN on semiconductors and insulators without moments, the bulk modulus was typically 6% from the measured one (167 crystals), and the shear modulus 4%, mostly too high (57)."}, "notes": ["The remaining notes are on the crystal's structure and ground state.", "The gap in r²SCAN is typically 20 to 30% too narrow, by our tests."], "caution": "Some of these results are doubtful; see the notes after them.", "structure": {"cell": {"a": 4.641, "c": 8.901}, "sites": [["Mg", "2a", 0, 0, 0], ["Nb", "2a", 0, 0, 0.3316], ["V", "2a", 0, 0, 0.6673], ["O", "4c", 0.1865, 0.1865, 0.5166], ["O", "4c", 0.198, 0.198, 0.824], ["O", "4c", 0.2104, 0.2104, 0.1809]], "relaxed_in": "r²SCAN", "starting_structure": "a calculated one from the Alexandria database"}, "values": {"bulk_modulus_GPa": null, "shear_modulus_GPa": null, "young_modulus_GPa": null, "poisson_ratio": null, "elastically_stable": null, "elastic_constants_GPa": null, "density_g_per_cm3": 4.58}, "ground_state": {"method": "r²SCAN", "program": "dft", "energy_above_hull_meV_per_atom": 101, "magnetic_order": "none"}, "notes_on_the_results": {"notes": ["A strain of about 1% moves atoms by up to 0.31 Å, and that cell ends about 36 meV per atom below the relaxed crystal. So the crystal is unstable, or only a small barrier keeps it from a lower structure, and there are no reliable elastic constants. Atoms of the site V move furthest, one of them roughly along b, under the strain ε₂ = +1%, ε₅ = −1.5% (x along a and y in the plane of a and b).", "A linear fit to the stresses all the same gives, in GPa, C₁₁ = 193, C₁₂ = 131, C₁₃ = 118, C₃₃ = 373, C₄₄ = 57.3, C₆₆ = 183 (atoms relaxed under strains of about 1%, x along a and y in the plane of a and b). Hill's mean of those gives a bulk modulus of 161 GPa and a shear modulus of 72.8 GPa. These numbers may be far off, and don't count as results.", "That fit includes the lower structure's stress, so its numbers aren't this crystal's."]}, "run_times": {"this_property": ["r²SCAN relaxation in a fixed cell for the elastic constants, 4 runs (18 atoms, 100 k-points): from 21 s (7 steps) to 37 s (10 steps) on 16 vCPUs (AMD EPYC), summing to 1.9 min."]}}